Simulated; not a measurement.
{"material": "amorphous Si₆₁Al₃₀Ge₉ oxide", "family": "silicate glasses and oxynitrides", "design": {"base": "Si", "second": "Al", "second_percent": 30, "third": "Ge", "third_percent": 9, "fourth": null, "fourth_percent": 0, "nitrogen": 0}, "nominal_atomic_percent": {"Al": 10.53, "Ge": 3.16, "O": 64.91, "Si": 21.4}, "method": "One cell of this glass, which learned potentials quenched from the melt and DFT then relaxed. One cell's values scatter about the glass's. Springs kept the hot anions from pairing. So fast a quench leaves more disorder than a real glass has, and the composition may really crystallise or unmix. VASP then calculated the cells in r²SCAN+rVV10 at one k-point, without spin. A cell counts as relaxed if no force is over 0.15 eV/Å. A learned potential proposes how the ions follow a strain or a field, and directions in which it slides are pinned. That can leave one cell's modulus a fifth too high. The moduli are Voigt's averages, an upper bound. Neighbours are counted within 1.32 times the cation's usual distance to its three nearest anions, and their means are over the cations. The mean bond length averages each kind of bond's median. The formation energy is from the elements' crystals and molecules, whose runs had their own cutoff and k-meshes, with no correction. The electrons' responses are plain r²SCAN's. The spectrum is of independent electrons on a finer mesh, with the empty bands raised by HSE06's shift. Tauc's line is fitted where α is 30,000 to 200,000 per cm, and no gap is given where it ends well below the cells' lowest transitions. The index is at 633 nm, from ε∞ in a finite field, with that spectrum's dispersion.", "check_against_measurements": {"summary": "Against measurements on dense films and bulk glasses of oxides and oxynitrides, this method's mean error, and its root-mean-square error in a change, were: density 1% low and 5% (45 cases); Young's modulus 18% low and 21% (29 cases); index 1% high and 3% (34 cases); dielectric constant κ 3% low and 37% (76 cases); Tauc gap 13% low and 23% (31 cases, and 1 with no value). Over amorphous materials of all sorts, they were 1% high and 2% for 50 bond lengths, and 1% high and 13% for 53 coordination numbers. No formation energy or thermal conductivity was compared.", "properties": {"density": {"bar": "met", "least_change_taken_as_resolved": "12%"}, "Young's modulus": {"bar": "missed, with an error in a change of 21% (23% among films), against a bar of 11% and 64% for predicting no change", "least_change_taken_as_resolved": "26%"}, "refractive index": {"bar": "missed, with an error in a change of 4.1% among films, against a bar of 3.5% and 19% for predicting no change", "least_change_taken_as_resolved": "7%"}, "dielectric constant κ": {"bar": "missed, with an error in a change of 37% (45% among films), against a bar of 15% and 90% for predicting no change", "least_change_taken_as_resolved": "45%"}, "Tauc gap": {"bar": "missed, with an error in a change of 23%, against a bar of 9% and 39% for predicting no change", "least_change_taken_as_resolved": "26%"}, "mean bond length": {"bar": "missed, with an error in a change of 2.7% among films, against a bar of 2% and 22% for predicting no change", "least_change_taken_as_resolved": "4%"}, "mean coordination number": {"bar": "missed, with an error in a change of 13% (15% among films), against a bar of 10% and 69% for predicting no change", "least_change_taken_as_resolved": "17%"}}}, "atoms_in_the_cell": {"Al": 12, "Ge": 3, "O": 66, "Si": 21}, "density_g_per_cm3": 2.548, "youngs_modulus_gpa": 82.49, "mean_coordination": 4.083, "mean_bond_length_angstrom": 1.69, "formation_energy_ev_per_atom": -2.928, "static_dielectric_constant": 4.73, "refractive_index": 1.522, "tauc_gap_ev": 5.654, "bulk_modulus_gpa": 52.472, "shear_modulus_gpa": 33.316, "electronic_dielectric_constant": 2.288, "hse06_gap_between_levels_at_gamma_ev": 5.942, "failures": [], "structure_from_the_learned_potential": {"cubic_cell_side_angstrom": 11.278, "positions_angstrom": {"Al": [[3.227, 7.427, 4.425], [10.078, 6.115, 8.018], [10.758, 8.925, 6.667], [4.372, 10.003, 0.299], [2.697, 2.018, 4.801], [6.857, 2.423, 2.808], [8.999, 10.303, 0.456], [8.135, 2.921, 11.147], [10.138, 4.754, 10.968], [7.026, 9.538, 2.42], [4.679, 9.992, 4.95], [5.266, 1.765, 0.035]], "Ge": [[10.963, 1.454, 10.918], [4.555, 0.436, 2.709], [1.487, 6.454, 6.667]], "O": [[7.983, 10.461, 5.285], [7.621, 8.509, 3.649], [1.32, 9.049, 0.852], [2.272, 3.334, 3.835], [7.936, 0.04, 10.746], [1.113, 0.95, 4.754], [1.941, 4.426, 10.531], [8.337, 4.717, 10.732], [10.171, 5.601, 3.918], [10.889, 3.253, 4.968], [1.966, 5.669, 8.159], [6.769, 6.798, 10.856], [1.256, 5.42, 2.811], [6.441, 5.083, 8.863], [5.694, 1.514, 1.813], [10.046, 0.595, 0.888], [7.069, 8.207, 6.198], [4.818, 8.168, 4.908], [3.596, 11.018, 1.481], [5.215, 6.451, 6.964], [8.034, 8.799, 0.908], [10.134, 9.523, 10.729], [6.553, 6.086, 4.717], [11.174, 7.618, 2.515], [7.073, 1.423, 6.229], [5.209, 10.794, 6.34], [10.159, 9.694, 8.079], [9.941, 5.069, 6.67], [11.007, 5.42, 9.537], [5.617, 10.424, 3.4], [2.607, 2.361, 9.025], [5.681, 8.997, 1.081], [6.594, 2.554, 10.615], [1.126, 9.482, 9.508], [3.445, 8.98, 10.601], [6.81, 0.017, 8.361], [4.185, 4.16, 7.965], [0.003, 7.275, 7.331], [9.756, 1.028, 5.642], [2.855, 2.376, 6.445], [3.787, 2.611, 0.067], [10.463, 5.384, 1.224], [4.108, 1.313, 4.084], [4.941, 1.683, 7.875], [0.758, 10.012, 3.262], [5.295, 0.042, 10.664], [9.6, 8.388, 5.515], [8.655, 6.535, 8.901], [8.389, 4.059, 4.87], [8.335, 10.863, 2.123], [6.235, 4.118, 6.358], [10.41, 1.414, 3.144], [2.988, 10.291, 4.675], [7.94, 1.363, 3.759], [2.519, 8.088, 3.008], [1.237, 5.209, 5.475], [1.643, 7.042, 10.44], [0.659, 9.927, 5.942], [8.256, 2.391, 1.617], [3.476, 5.728, 4.23], [9.931, 2.92, 10.764], [2.399, 7.696, 5.956], [6.579, 9.206, 9.916], [10.97, 0.47, 9.518], [6.182, 3.712, 3.65], [1.24, 2.047, 0.05]], "Si": [[6.83, 4.497, 4.893], [9.091, 1.055, 2.294], [1.4, 10.482, 4.678], [5.513, 4.949, 7.541], [1.881, 8.643, 10.668], [2.436, 2.862, 10.554], [1.412, 5.671, 9.663], [9.914, 4.566, 5.147], [11.049, 6.001, 2.605], [6.707, 10.835, 9.865], [6.782, 8.344, 11.265], [10.882, 10.082, 9.437], [5.95, 0.656, 7.155], [2.116, 4.887, 4.081], [10.866, 1.694, 4.663], [3.629, 2.638, 7.79], [8.14, 8.849, 5.129], [7.519, 5.829, 9.775], [8.192, 0.75, 5.296], [5.925, 7.198, 5.707], [1.149, 8.659, 2.41]]}}, "structure_relaxed_by_dft": {"cubic_cell_side_angstrom": 11.255, "positions_angstrom": {"Al": [[3.227, 7.422, 4.402], [10.056, 6.116, 8.006], [10.736, 8.907, 6.651], [4.362, 9.981, 0.295], [2.69, 2.012, 4.794], [6.842, 2.421, 2.8], [8.994, 10.266, 0.469], [8.123, 2.92, 11.115], [10.124, 4.74, 10.933], [7.014, 9.52, 2.426], [4.672, 9.97, 4.935], [5.27, 1.76, 0.026]], "Ge": [[10.95, 1.438, 10.904], [4.536, 0.438, 2.702], [1.494, 6.454, 6.654]], "O": [[7.972, 10.432, 5.272], [7.588, 8.475, 3.648], [1.326, 9.074, 0.835], [2.269, 3.326, 3.828], [7.942, 0.024, 10.727], [1.116, 0.954, 4.735], [1.931, 4.409, 10.513], [8.327, 4.702, 10.698], [10.146, 5.602, 3.904], [10.865, 3.259, 4.968], [1.991, 5.69, 8.152], [6.744, 6.768, 10.851], [1.257, 5.421, 2.805], [6.42, 5.071, 8.849], [5.692, 1.5, 1.802], [10.033, 0.582, 0.899], [7.065, 8.182, 6.205], [4.81, 8.159, 4.903], [3.575, 10.991, 1.473], [5.181, 6.437, 6.955], [8.023, 8.772, 0.917], [10.123, 9.487, 10.71], [6.533, 6.076, 4.714], [11.152, 7.616, 2.486], [7.056, 1.425, 6.216], [5.209, 10.761, 6.325], [10.117, 9.673, 8.054], [9.906, 5.082, 6.654], [10.987, 5.409, 9.502], [5.605, 10.402, 3.39], [2.589, 2.329, 9.027], [5.666, 8.985, 1.085], [6.594, 2.538, 10.57], [1.121, 9.443, 9.459], [3.447, 8.959, 10.561], [6.807, 0.016, 8.344], [4.157, 4.141, 7.967], [0.01, 7.272, 7.324], [9.74, 1.023, 5.63], [2.829, 2.359, 6.44], [3.795, 2.612, 0.082], [10.444, 5.365, 1.212], [4.115, 1.328, 4.08], [4.917, 1.664, 7.873], [0.747, 10.005, 3.249], [5.295, 0.038, 10.647], [9.593, 8.358, 5.491], [8.633, 6.541, 8.889], [8.359, 4.049, 4.853], [8.314, 10.832, 2.126], [6.202, 4.102, 6.348], [10.393, 1.426, 3.137], [2.986, 10.285, 4.652], [7.921, 1.358, 3.748], [2.518, 8.086, 2.987], [1.241, 5.204, 5.468], [1.63, 7.024, 10.45], [0.654, 9.923, 5.932], [8.237, 2.389, 1.607], [3.483, 5.723, 4.222], [9.919, 2.907, 10.739], [2.394, 7.699, 5.927], [6.574, 9.174, 9.896], [10.955, 0.46, 9.496], [6.145, 3.699, 3.64], [1.25, 2.027, 0.081]], "Si": [[6.798, 4.483, 4.882], [9.071, 1.052, 2.294], [1.396, 10.473, 4.665], [5.481, 4.934, 7.535], [1.88, 8.627, 10.635], [2.436, 2.85, 10.553], [1.412, 5.663, 9.648], [9.882, 4.568, 5.133], [11.025, 5.996, 2.588], [6.708, 10.805, 9.846], [6.768, 8.317, 11.252], [10.855, 10.051, 9.408], [5.938, 0.653, 7.144], [2.118, 4.882, 4.07], [10.849, 1.702, 4.658], [3.604, 2.616, 7.788], [8.128, 8.819, 5.12], [7.498, 5.818, 9.758], [8.175, 0.746, 5.286], [5.907, 7.188, 5.708], [1.147, 8.66, 2.387]]}}, "run_times": ["melt and quench on the learned potential PET-MAD-S 1.6 (with VASP's single points, to correct its pressure), 6 runs (97 to 102 atoms): 4,599 to 6,062 s each on 4 vCPUs (Intel Xeon).", "r²SCAN+rVV10 relaxation in VASP, 6 runs (97 to 102 atoms): 429 to 1,832 s each on 16 vCPUs (AMD EPYC, Intel Xeon).", "r²SCAN response to a field in VASP, 4 runs (97 to 102 atoms): 1,320 to 2,089 s each on 16 vCPUs (AMD EPYC).", "r²SCAN response to a field in VASP (again, by damped steps, as the Born charges had missed their sum rule) (97 atoms): 2,574 s on 16 vCPUs (Intel Xeon).", "r²SCAN+rVV10 force constants in VASP, 4 runs (97 to 102 atoms): 1,057 to 1,954 s each on 16 vCPUs (AMD EPYC, Intel Xeon).", "r²SCAN+rVV10 elastic constants in VASP, 6 runs (97 to 102 atoms): 1,451 to 2,445 s each on 16 vCPUs (AMD EPYC, Intel Xeon).", "HSE06 levels in VASP, 4 runs (97 to 102 atoms): 173 to 198 s each on 16 vCPUs (AMD EPYC).", "r²SCAN optical spectrum in VASP, 4 runs (97 to 102 atoms): 347 to 818 s each on 16 vCPUs (AMD EPYC, Intel Xeon)."]}